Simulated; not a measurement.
{"formula": "Rb2Sc2HfS6", "space_group": "C2/m", "property": "band gap", "method": {"name": "HSE06, without phonons or spin–orbit coupling, but for the values that name the coupling", "program": "dft", "known_error": "In our tests on 150 semiconductors to which it gave 1 to 4 eV, HSE06 missed the measured gap by 0.3 eV on average, and was up to about 1 eV too narrow in ionic ones."}, "notes": ["The change that spin–orbit coupling makes to the gap is from HSE06 made self-consistent with it.", "In our tests on 16 gaps under 4 eV, HSE06 with the coupling was 0.2 eV narrower than measured on average, and it can be 1 eV narrower in an ionic crystal.", "Coordinates of k are in the reciprocal axes of the conventional cell."], "structure": {"cell": {"a": 6.467, "b": 11.2, "c": 8.055, "beta": 105.79}, "sites": [["Rb", "4g", 0, 0.168, 0], ["Sc", "4h", 0, 0.3332, 0.5], ["Hf", "2c", 0, 0, 0.5], ["S", "4i", 0.2677, 0, 0.3177], ["S", "8j", 0.2268, 0.1637, 0.6827]], "relaxed_in": "r²SCAN+rVV10", "starting_structure": "a calculated one from the Alexandria database"}, "values": {"band_gap_eV": 2.6, "gap_type": "indirect", "valence_top_at": "Γ", "conduction_bottom_at": "zone-boundary point k = (0, 1, 0)", "least_direct_gap_eV": 3.23, "least_direct_gap_at": "zone-boundary point k = (0, 1, 0)", "band_gap_with_spin_orbit_eV": 2.55, "least_direct_gap_with_spin_orbit_eV": 3.23}, "ground_state": {"method": "r²SCAN+rVV10", "program": "dft", "energy_above_hull_meV_per_atom": 0, "band_gap_eV": 1.96, "band_gap_with_spin_orbit_eV": 1.92, "magnetic_order": "none"}, "run_times": {"this_property": ["HSE06 single point with band energies, 2 runs (11 atoms): 8 s (18 k-points, bands at 1 k-point) and 16 s (36 k-points, bands at 5 k-points) on 16 vCPUs.", "HSE06+SOC single point with band energies (11 atoms, 18 k-points, bands at 1 k-point): 41 s on 16 vCPUs (AMD EPYC).", "Together these used 17 vCPU-minutes."]}}